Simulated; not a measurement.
{"formula": "RbTiO(PO4)", "space_group": "Pna2_1", "property": "relaxed structure and ground state", "method": {"name": "PBEsol", "program": "dft", "in_general": "The crystal is relaxed with density functional theory in a plane-wave PAW code, using PBEsol, a GGA functional, with spin. DFT starts from a learned potential's guess (PET-MAD or PET-OMat) where that lies near the starting structure, and from the starting structure too where the guess goes far. A few collinear magnetic orders are tried wherever a moment survives, and the relaxation keeps the starting symmetry unless such an order lowers it. All this is at 0 K, for perfectly ordered crystals, without zero-point energy, spin–orbit coupling, a Hubbard U or long-range dispersion forces."}, "values": {"volume_Å3_per_atom": 13.92, "density_g_per_cm3": 3.64, "formation_energy_eV_per_atom": -2.688, "band_gap_eV": 3.19, "least_direct_gap_eV": 3.19, "magnetic_order": "none"}, "structure": {"cell": {"a": 12.958, "b": 6.505, "c": 10.568}, "sites": [["Rb", "4a", 0.1069, 0.1916, 0], ["Rb", "4a", 0.1195, 0.7814, 0.2504], ["Ti", "4a", 0.1285, 0.4988, 0.5644], ["Ti", "4a", 0.2463, 0.7621, 0.8139], ["P", "4a", 0.0007, 0.3364, 0.3092], ["P", "4a", 0.18, 0.003, 0.5571], ["O", "4a", 0.0141, 0.4834, 0.4216], ["O", "4a", 0.0133, 0.5363, 0.6858], ["O", "4a", 0.0954, 0.8031, 0.831], ["O", "4a", 0.0984, 0.2023, 0.2888], ["O", "4a", 0.113, 0.1939, 0.5853], ["O", "4a", 0.1131, 0.8126, 0.5274], ["O", "4a", 0.2207, 0.4588, 0.4279], ["O", "4a", 0.2226, 0.5524, 0.6806], ["O", "4a", 0.2485, 0.4603, 0.1717], ["O", "4a", 0.2484, 0.5423, 0.9411]], "relaxed_in": "PBEsol", "starting_structure": "a measured one from the Crystallography Open Database", "before_relaxation": {"space_group": "Pna2_1", "cell": {"a": 12.963, "b": 6.503, "c": 10.561}, "sites": [["Rb", "4a", 0.1055, 0.1921, 0], ["Rb", "4a", 0.115, 0.7835, 0.2488], ["Ti", "4a", 0.1271, 0.4997, 0.5745], ["Ti", "4a", 0.2483, 0.768, 0.8231], ["P", "4a", 0.0003, 0.3331, 0.3169], ["P", "4a", 0.1799, 0.0019, 0.5623], ["O", "4a", 0.0145, 0.4791, 0.4286], ["O", "4a", 0.0136, 0.5389, 0.6943], ["O", "4a", 0.0945, 0.8062, 0.8376], ["O", "4a", 0.0981, 0.2018, 0.2952], ["O", "4a", 0.1129, 0.1904, 0.5901], ["O", "4a", 0.1138, 0.8115, 0.5322], ["O", "4a", 0.222, 0.4607, 0.4315], ["O", "4a", 0.2226, 0.5451, 0.6845], ["O", "4a", 0.2479, 0.4579, 0.1743], ["O", "4a", 0.249, 0.5437, 0.9474]]}}, "measured": ["Measured at 293 K: a = 12.963 Å, b = 6.503 Å and c = 10.561 Å (Norberg et al., Acta Crystallographica B, 2003; COD 2103975). The relaxed volume is 0.1% larger. In the measured cell, the relaxed fractional coordinates put every atom within 0.10 Å of its measured place."], "notes_on_the_results": {"notes": ["Relaxed RbTiO(PO₄): space group Pna2_1, 64 atoms in the primitive cell, 13.92 Å³ per atom, 3.64 g/cm³", "Neighbours: Rb1 and Rb2 have 9 O at 2.76 to 3.49 Å [1 more O at 3.72 to 3.80 Å]. Ti1 and Ti2 have 6 O at 1.77 to 2.12 Å [TiO₆ octahedron, uneven bonds, angles 81 to 101°]. P1 and P2 have 4 O at 1.53 to 1.56 Å. O1, O2, O4, O6, O9 and O10 have 1 P at 1.53 to 1.56 Å, 1 Ti at 1.96 to 2.12 Å (P–O–Ti 131 to 134°) and 2 Rb at 2.76 to 3.14 Å. O3 has 1 P at 1.56 Å, 1 Ti at 1.98 Å (P–O–Ti 134°) and 1 Rb at 3.10 Å. O5 has 1 P at 1.54 Å, 1 Ti at 2.01 Å (P–O–Ti 136°) and 1 Rb at 3.49 Å. O7 has 2 Ti at 1.81 and 1.89 Å (139° apart) and 2 Rb at 2.80 and 3.11 Å. O8 has 2 Ti at 1.77 and 1.98 Å (137° apart) and 2 Rb at 2.80 and 3.06 Å. The shortest Rb–P distance is 3.34 Å, Ti–Ti 3.46 Å, Rb–Ti 3.64 Å and Rb–Rb 3.76 Å.", "Formation energy: −2.688 eV per atom, from bcc Rb (space group Im-3m), ω-Ti (space group P6/mmm; PBEsol puts this form 14 meV per atom lower than hcp Ti), black P (space group Cmce; measured enthalpies start from red P or else from white P, which lies higher) and O₂ molecules.", "Magnetism: no moments survive from a start with parallel spins.", "Band gap (PBEsol): 3.19 eV, direct, at the zone-boundary point k = (0, 0.5, 0.5). Here k is in the reciprocal axes of the conventional cell."]}, "run_times": {"this_calculation": ["The learned potential PET-MAD, first guess at the structure, which DFT may not use (64 atoms): 24 s on 4 vCPUs (Intel Xeon).", "PBEsol single point, 2 runs (64 atoms): 31 s (54 k-points) and 35 s (12 k-points, spin-polarised) on 16 vCPUs.", "PBEsol relaxation (64 atoms, 12 k-points, 7 steps): 37 s on 16 vCPUs (AMD EPYC).", "PBEsol single point with band energies, 3 runs (64 atoms, 12 k-points): from 33 s (bands at 20 k-points) to 41 s (bands at 25 k-points) on 16 vCPUs, summing to 1.9 min.", "Together these used 59 vCPU-minutes."]}}